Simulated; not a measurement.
{"formula": "Ag7ZnAl4", "space_group": "C2/m", "property": "Bader charges", "method": {"name": "r²SCAN, with Bader's analysis of the density", "program": "our DFT code", "known_error": "In our tests on over 100 crystals, our DFT code's and VASP's mean charges of an element differed by 0.01 e in the median, and by about 0.3 e at most, in perchlorates, where our DFT code's match a calculation with all the electrons."}, "notes": ["Sites are numbered by element in the order of the structure's list, and are given only where an element's atoms differ by 0.05 e or more.", "A Bader charge is not an oxidation state: in a salt it's usually smaller, and in an alloy it also counts how the atoms share the space.", "Our own script averages the atoms' charges, and gives any maximum of the density on a bond between two like atoms of a non-metal or metalloid to those atoms.", "Electrons between the atoms, as in an electride, count as an atom's unless the density has a maximum there."], "values": {"mean_charges_e": {"Ag": -0.59, "Zn": 0.2, "Al": 0.98}, "charges_of_unlike_sites_e": {"Ag1": -0.67, "Ag2": -0.53, "Ag3": -0.57, "Ag4": -0.63}, "mean_basin_volumes_Å3": {"Ag": 19.1, "Zn": 13.6, "Al": 11.7}}, "structure": {"cell": {"a": 8.469, "b": 4.164, "c": 11.254, "beta": 101.63}, "sites": [["Ag", "2a", 0, 0, 0], ["Ag", "4i", 0.0035, 0, 0.7419], ["Ag", "4i", 0.3322, 0, 0.5815], ["Ag", "4i", 0.3338, 0, 0.8397], ["Zn", "2c", 0, 0, 0.5], ["Al", "4i", 0.3326, 0, 0.3358], ["Al", "4i", 0.3333, 0, 0.0851]], "relaxed_in": "r²SCAN", "starting_structure": "a calculated one from the Alexandria database"}, "ground_state": {"method": "r²SCAN", "program": "our DFT code", "energy_above_hull_meV_per_atom": 31, "magnetic_order": "none"}, "run_times": {"this_property": ["Our DFT code, r²SCAN single point with Bader charges (12 atoms, 480 k-points): 18 s on 16 vCPUs (AMD EPYC)."]}}